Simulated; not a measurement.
{"formula": "Rb2Pd3Se4", "space_group": "Fddd", "property": "refractive index and optical absorption", "method": {"name": "r²SCAN+rVV10 by independent particles, moved to HSE06's gap, without excitons, local fields, phonons or spin–orbit coupling", "program": "dft", "known_error": "In our tests on 54 crystals with direct gaps over 1.2 eV, it missed the refractive index measured below the gap by 3% on average, while Abbe numbers were about a quarter too high, and absorption near the edge was often only half the measured."}, "notes": ["The onsets share the error of HSE06's gap. In our tests on nine compounds of Pd, Pt or Ir without moments, none an oxide, fluoride or chloride, HSE06 missed the measured gap by 0.3 eV on average, either way.", "Coordinates of k are in the reciprocal axes of the conventional cell."], "caution": "The crystal's structure or ground state is in some doubt; see the notes after the results.", "values": {"refractive_index_at_long_wavelengths": 2.78, "electronic_permittivity": 7.71, "refractive_index_at_589_nm": 3.49, "refractive_index_at_589_nm_by_polarisation": {"along a": 3.33, "along b": 3.27, "along c": 3.91}, "birefringence_at_long_wavelengths": 0.166, "birefringence_at_589_nm": 0.636, "abbe_number": null, "onset_of_direct_absorption_at_1_per_μm_eV": 1.84, "onset_above_band_gap_eV": 0.22, "onset_of_direct_absorption_at_10_per_μm_eV": 2.18, "direct_absorption_at_589_nm_per_μm": 9.4, "efficiency_of_an_ideal_solar_cell_0.5_μm_thick_by_direct_absorption_percent": 22.6}, "structure": {"origin_choice": 2, "cell": {"a": 6.36, "b": 11.051, "c": 26.861}, "sites": [["Rb", "16g", 0.125, 0.125, 0.5502], ["Pd", "8a", 0.125, 0.125, 0.125], ["Pd", "16g", 0.125, 0.125, 0.3746], ["Se", "32h", 0.1217, 0.2914, 0.0637]], "relaxed_in": "r²SCAN+rVV10", "starting_structure": "a calculated one from the Materials Project"}, "ground_state": {"method": "r²SCAN+rVV10", "program": "dft", "energy_above_hull_meV_per_atom": 0, "magnetic_order": "none"}, "notes_on_the_results": {"notes": ["Every transition is moved up by 0.64 eV, which makes the least direct gap 1.80 eV, as in HSE06. The band gap in HSE06 is 1.62 eV, and without phonons nothing is absorbed between the two.", "The transition across r²SCAN+rVV10's least direct gap, at a point near k = (0.27, 0.73, 0), is weak: its Kane energy 2|p|²/m is 0.01 eV, as a mean over polarisations (0.04 along a, 0.00 along b and 0.00 along c). The first transition at that point whose mean Kane energy is 1 eV or more lies 0.95 eV higher.", "Some polarisation reaches 1 per μm at 1.83 eV, and at 2.11 eV all of them do, a spread of 0.29 eV. By axis, it is first reached at 1.98 eV along a, 2.11 eV along b and 1.83 eV along c.", "Up to 9 eV, the mean ε₂, smoothed, has peaks of 12 at 3.1 eV and 6.4 at 5.3 eV.", "Light of 589 nm lies above the direct gap, so the index there is the real part of a complex one, which we haven't tested and which can change fast with the wavelength. The mean index doesn't rise from 656 nm to 486, where it is 3.56 and 3.20, so it has no Abbe number.", "Sunlight (AM1.5G) offers 24.7 mA/cm² above the band gap of 1.62 eV, of which a film 500 nm thick on a mirror, with no reflection at its front, absorbs 18.7 by direct transitions. With only the radiative loss of a perfect absorber with that gap, a film's efficiency would be 22.6%.", "The remaining notes are on the crystal's structure and ground state.", "At its size, the gap in r²SCAN+rVV10 is typically 20 to 40% too narrow, by our tests, and can be under half the real one."]}, "run_times": {"this_property": ["HSE06 single point with band energies (18 atoms, 50 k-points, bands at 7 k-points): 70 s on 32 vCPUs (AMD EPYC).", "r²SCAN+rVV10 single point with independent-particle optics, 2 runs (18 atoms, 48 k-points): 56 s (1 k-point for the optics, 58 empty bands) and 19 min (115 empty bands) on 4 vCPUs (AMD EPYC).", "Together these used 1.9 vCPU-hours."]}}